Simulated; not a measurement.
{"formula": "BaO", "space_group": "P6_3/mmc", "property": "Seebeck coefficient against doping and temperature", "of": {"carriers": "holes"}, "method": {"name": "Boltzmann equation at a constant relaxation time, on HSE06's bands with spin–orbit coupling, as our own script fitted them to its levels and r²SCAN's", "program": "The DFT code and BoltzTraP2 26.3.1", "known_error": "In our only tests with gaps over 1 eV in r²SCAN, on three oxides and TiCoSb, whose gaps reach 2.2 eV, it fell short of all 14 measured coefficients, typically by a third."}, "notes": ["BoltzTraP2 interpolated the bands from 135 k-points that symmetry leaves distinct, and misses further points near the edges by about 1 meV.", "Each mass is that of one parabolic band with as many holes and the same conductivity or Seebeck coefficient.", "The values without an axis are for grains of all orientations side by side.", "While one sign of carrier conducts, the coefficient depends on how the relaxation time changes with energy, and not on its length. The second set of values has scattering in proportion to the density of states, which in doped crystals missed measurements by more, nearly always falling short, and sometimes had the wrong sign.", "Doping only moves the Fermi level in the static crystal's bands, which is crude at 10²¹ per cm³. Phonon drag and polarons are left out, and whether the crystal can be so doped or so heated isn't calculated.", "The remaining notes are on the crystal's structure and ground state.", "The gap in r²SCAN+rVV10 is typically 20 to 30% too narrow, by our tests."], "caution": "Some of these results are doubtful; see the notes after them.", "structure": {"cell": {"a": 4.519, "c": 5.552}, "sites": [["Ba", "2c", "1/3", "2/3", 0.25], ["O", "2d", "1/3", "2/3", 0.75]], "relaxed_in": "r²SCAN+rVV10", "starting_structure": "a calculated one from the Materials Project"}, "values": {"net_doping_per_cm3": [1e+18, 1e+19, 1e+20, 1e+21], "seebeck_coefficient_microvolt_per_K": {"300 K": [653, 456, 264, 105], "600 K": [754, 555, 359, 175], "900 K": [808, 609, 412, 221]}, "seebeck_coefficient_with_scattering_by_density_of_states_microvolt_per_K": {"300 K": [580, 383, 197, 62], "600 K": [684, 486, 291, 119], "900 K": [742, 544, 347, 161]}, "seebeck_coefficient_by_axis_microvolt_per_K": {"a": {"300 K": [640, 442, 251, 99], "600 K": [741, 542, 346, 164], "900 K": [795, 596, 399, 209]}, "c": {"300 K": [689, 491, 295, 116], "600 K": [778, 580, 382, 193], "900 K": [828, 630, 432, 238]}}, "conductivity_over_relaxation_time_1e18_per_ohm_m_s": {"300 K": [0.019, 0.2, 2.0, 19], "600 K": [0.019, 0.19, 1.9, 18], "900 K": [0.017, 0.17, 1.7, 17]}, "conductivity_over_relaxation_time_by_axis_1e18_per_ohm_m_s": {"a": {"300 K": [0.021, 0.21, 2.1, 19], "600 K": [0.018, 0.18, 1.8, 17], "900 K": [0.016, 0.16, 1.6, 15]}, "c": {"300 K": [0.016, 0.16, 1.7, 21], "600 K": [0.019, 0.19, 2.0, 21], "900 K": [0.02, 0.2, 2.0, 20]}}, "fermi_level_below_the_valence_band_top_eV": {"300 K": [-0.13, -0.07, 0.0, 0.1], "600 K": [-0.31, -0.19, -0.07, 0.07], "900 K": [-0.53, -0.35, -0.17, 0.03]}, "conductivity_mass_in_electron_masses": {"300 K": [1.4, 1.4, 1.4, 1.5], "600 K": [1.5, 1.5, 1.5, 1.6], "900 K": [1.6, 1.6, 1.6, 1.7]}, "seebeck_mass_in_electron_masses": {"300 K": [3.5, 3.5, 3.5, 3.8], "600 K": [3.7, 3.8, 3.8, 3.9], "900 K": [3.8, 3.8, 3.8, 3.8]}, "highest_power_factor_over_relaxation_time_1e10_W_per_m_K2_s": {"300 K": 21, "600 K": 56, "900 K": 81}, "doping_at_that_power_factor_per_cm3": {"300 K": 9e+20, "600 K": 1e+21, "900 K": 1e+21}, "seebeck_coefficient_at_that_power_factor_microvolt_per_K": {"300 K": 112, "600 K": 175, "900 K": 221}, "gap_of_these_bands_eV": 3.46}, "ground_state": {"method": "r²SCAN+rVV10", "program": "dft", "energy_above_hull_meV_per_atom": 69, "magnetic_order": "none"}, "notes_on_the_results": {"notes": ["The bands are r²SCAN's, corrected by a fit to HSE06's own levels at 60 k-points. Near the edges the fit misses a point that is left out of it by about 1 meV, on average.", "The bands have a gap of 3.46 eV, against a gap of 2.52 eV in r²SCAN with spin–orbit coupling.", "Within 0.3 eV of their top, the valence bands have maxima at K (2 valleys), at Γ (one valley, 0.03 eV lower) and at K (2 valleys, 0.29 eV lower). Valleys with a barrier of under 15 meV between them count as one.", "The highest power factor is sought among the dopings of 10¹⁷ to 10²¹ per cm³ that give the coefficient the carriers' own sign, and leave the Fermi level within 0.5 eV of the gap. At 600 and 900 K it is still rising at one of those limits.", "The remaining notes are on the crystal's structure and ground state.", "The crystal's relaxation began in space group P6_3mc with 4 atoms in the primitive cell, and ended within 0.03 Å of the higher symmetry of space group P6_3/mmc.", "The crystal lies 69 meV per atom above another structure of this formula, a measured one (COD 9008599) in space group Fm-3m."]}, "run_times": {"this_property": ["r²SCAN single point, 2 runs (4 atoms): 5 s (100 k-points) and 5 s (448 k-points) on 4 vCPUs (AMD EPYC).", "r²SCAN single point with band energies, 2 runs (4 atoms, 100 k-points): 6 s (bands at 6 k-points) and 7 s (bands at 72 k-points) on 4 vCPUs (AMD EPYC).", "r²SCAN+SOC single point with band energies, 5 runs (4 atoms, 100 k-points): from 7 s (bands at 7 k-points) to 21 s (bands at 89 k-points) on 4 vCPUs (AMD EPYC), summing to 57 s.", "Gaussian-process model of a hybrid's correction to the bands, 3 runs: 1 s each on 4 vCPUs (Intel Xeon), summing to 3 s.", "HSE06+SOC single point with band energies, 2 runs (4 atoms, 4×4×4 k-mesh, light settings): 38 s (bands at 20 k-points) and 41 s (bands at 28 k-points) on 16 vCPUs (AMD EPYC).", "BoltzTraP2, band interpolation and Boltzmann transport (4 atoms, 8 bands, 135 irreducible k-points): 6 s on 4 vCPUs (Intel Xeon).", "BoltzTraP2, band interpolation and search for valleys (4 atoms, 8 bands, 135 irreducible k-points): 3 s on 4 vCPUs (Intel Xeon).", "Together these used 27 vCPU-minutes."]}}